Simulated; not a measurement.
{"formula": "HfRh4Zn2Ga", "space_group": "P4/mmm", "property": "surface energy and work function", "of": {"face": "(0 0 1)", "terminations": ["ZnGa, with 2 Rh at 1.47 Å beneath it as cut", "2 Rh, with HfZn at 1.62 Å beneath it as cut"]}, "method": {"name": "r²SCAN on a slab", "program": "dft", "known_error": "In our r²SCAN tests, work functions were 0.2 eV too low on average and up to 0.7 (37 faces of 16 crystals), and five elements' mean surface energies within 21% of measurement; compounds' are untested."}, "notes": ["The surface stress is rough: in our test on one face of a metal, it went from 0.8 to 1.9 N/m with the mesh and the thickness.", "The slab's two sides differ, so its energy and stress are their means, and any pair of numbers is in the order of the terminations.", "The slab is bare and stoichiometric. A learned potential (PET-OMat) chose its cut and starting positions, from which r²SCAN relaxed it, with its middle held. A reconstruction may have been missed, and no other thickness was tried.", "The values leave out spin–orbit coupling."], "structure": {"cell": {"a": 4.292, "c": 6.166}, "sites": [["Hf", "1a", 0, 0, 0], ["Rh", "4i", 0, 0.5, 0.262], ["Zn", "1b", 0, 0, 0.5], ["Zn", "1c", 0.5, 0.5, 0], ["Ga", "1d", 0.5, 0.5, 0.5]], "relaxed_in": "r²SCAN", "starting_structure": "a calculated one from the Open Quantum Materials Database", "slab": {"atoms": 24, "thickness_A": 18.5, "surface_cell": {"a": 4.29, "b": 4.29, "gamma": 90.0}}}, "values": {"mean_surface_energy_J_per_m2": 2.31, "work_function_eV": [3.16, 4.26], "mean_tensile_surface_stress_averaged_over_directions_N_per_m": 0.5, "outer_atoms_move_out_from_slab_middle_A": [{"Zn": -0.03, "Ga": -0.17}, {"Rh": -0.17}]}, "ground_state": {"method": "r²SCAN", "program": "dft", "energy_above_hull_meV_per_atom": 0, "magnetic_order": "none"}, "notes_on_the_results": {"notes": ["The cut breaks 21.7 Rh–Ga (2.60 Å), 21.7 Rh–Zn (2.60 Å), 10.9 Rh–Rh (2.94 Å), 5.4 Hf–Zn (3.08 Å) and 5.4 Zn–Ga (3.08 Å) bonds per nm², for the two new faces together.", "Another cut of this face gives 2.24 J/m²."]}, "run_times": {"this_property": ["The learned potential PET-OMat, first guess at the structure, which DFT may not use (8 atoms): 9 s on 4 vCPUs (AMD EPYC).", "The learned potential PET-OMat, screening and relaxations of candidate slabs, 3 runs (at most 112 atoms): from 40 s (1 face) to 3.3 min (13 faces) on 16 vCPUs (AMD EPYC), summing to 4.7 min.", "r²SCAN relaxation in a fixed cell, 6 runs (cell with vacuum): from 24 s (24 atoms, 81 k-points, 5 steps) to 2.5 min (48 atoms, 25 k-points, 5 steps) on 16 vCPUs, summing to 7.8 min.", "r²SCAN single point, 8 runs: from 21 s (16 atoms, 891 k-points) to 3.9 min (48 atoms, 56 k-points, cell with vacuum) on 16 vCPUs, summing to 10 min.", "r²SCAN single point, 3 runs (8 atoms): from 33 s (1,859 k-points) to 1.7 min (1,976 k-points) on 4 vCPUs (Intel Xeon), summing to 3.2 min.", "Together these used 6.3 vCPU-hours.", "These runs were for 6 cuts of its faces together."]}}